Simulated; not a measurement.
{"formula": "KLi2As", "space_group": "Pmmn", "property": "vacancy", "of": {"defect": "K vacancy", "charge": 0}, "method": {"name": "r²SCAN supercell, relaxed in a fixed cell", "program": "dft", "known_error": "In 25 pure metals the vacancy's energy was 0.3 eV from the measured one on average and up to 1.1 eV off, and five vacancies other than O's in compounds with a gap were 0.2 to 1.1 eV too low; no alloy or metallic compound was checked, and of magnetic compounds only two oxides, whose O vacancies were 0.3 and 0.9 eV too high."}, "notes": ["It is in a supercell of 64 atoms that repeats every 12.5 Å.", "In the compound the chemical potential of K is at most its element's, and wherever it is lower, the vacancy costs less by as much.", "This functional tends to spread holes that may really be localised, with a distortion and a deep level, and no starting structure was made to localise a single one.", "Only the neutral defect was calculated, though in a crystal with a gap a charged one may cost less.", "The remaining notes are on the crystal's structure and ground state.", "The gap in r²SCAN is typically 20 to 30% too narrow, by our tests."], "caution": "Some of these results are doubtful; see the notes after them.", "structure": {"origin_choice": 2, "cell": {"a": 4.444, "b": 6.676, "c": 6.271}, "sites": [["K", "2a", 0.25, 0.25, 0.0989], ["Li", "4e", 0.25, 0.0546, 0.596], ["As", "2b", 0.25, 0.75, 0.3385]], "relaxed_in": "r²SCAN", "starting_structure": "a calculated one from the Materials Project"}, "values": {"formation_energy_with_its_atom_put_in_its_element_eV": 1.72, "the_same_with_no_atom_moved_eV": 2.0, "element_as": "bcc K (space group Im-3m)", "change_of_net_moment_muB": null}, "ground_state": {"method": "r²SCAN", "program": "dft", "energy_above_hull_meV_per_atom": 0, "magnetic_order": "none"}, "notes_on_the_results": {"notes": ["Relaxing moves the nearest atoms: 8 Li by 0.10 Å inwards on average; 4 As by 0.06 to 0.16 Å outwards.", "It has no moment in this cell, where both spins share an odd number of electrons equally, though a lone vacancy would have at least one unpaired. The crystal's gap in r²SCAN is 1.20 eV, and the vacancy leaves 1.0 holes in the valence band or near it. Electrons or holes crowd the band of so small a cell, and an estimate of that, 0.10 eV, has been taken off the energy. Even so, the vacancy's energy can lie 0.5 eV from a lone one's.", "A learned potential (PET-OMat) gave DFT its first guess, and found no other low minimum by pushing the atoms around this vacancy."]}, "run_times": {"this_property": ["The learned potential PET-OMat, relaxations of a supercell with a vacancy (63 atoms, 1 defect position): 43 s on 16 vCPUs (AMD EPYC).", "r²SCAN relaxation in a fixed cell, 2 runs (4 k-points, 4 steps): 16 s (63 atoms) and 17 s (64 atoms) on 16 vCPUs (AMD EPYC).", "r²SCAN single point, 3 runs (63 atoms): from 20 s (4 k-points, spin-polarised) to 23 s (16 k-points) on 16 vCPUs (AMD EPYC), summing to 66 s.", "r²SCAN single point, 3 runs: from 6 s (8 atoms, 32 k-points) to 35 s (63 atoms, 4 k-points) on 4 vCPUs (AMD EPYC), summing to 48 s.", "Together these used 41 vCPU-minutes.", "Its runs, timed or not, include those on the perfect crystal, but not any shared ones behind its element's energy."]}}